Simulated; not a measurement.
{"formula": "SrCa2AuN", "space_group": "P4/mmm", "property": "Bader charges", "method": {"name": "r²SCAN, with Bader's analysis of the density", "program": "our DFT code", "known_error": "In our tests on over 100 crystals, our DFT code's and VASP's mean charges of an element differed by 0.01 e in the median, and by about 0.3 e at most, in perchlorates, where our DFT code's match a calculation with all the electrons."}, "notes": ["A Bader charge is not an oxidation state: in a salt it's usually smaller, and in an alloy it also counts how the atoms share the space.", "Our own script averages the atoms' charges, and gives any maximum of the density on a bond between two like atoms of a non-metal or metalloid to those atoms.", "Electrons between the atoms, as in an electride, count as an atom's unless the density has a maximum there.", "The values leave out spin–orbit coupling."], "structure": {"cell": {"a": 4.789, "c": 5.22}, "sites": [["Sr", "1a", 0, 0, 0], ["Ca", "2e", 0, 0.5, 0.5], ["Au", "1c", 0.5, 0.5, 0], ["N", "1b", 0, 0, 0.5]], "relaxed_in": "r²SCAN", "starting_structure": "a calculated one from the Alexandria database"}, "values": {"mean_charges_e": {"Sr": 1.33, "Ca": 1.35, "Au": -1.98, "N": -2.05}, "mean_basin_volumes_Å3": {"Sr": 19.8, "Ca": 15.3, "Au": 49.0, "N": 20.3}}, "ground_state": {"method": "r²SCAN", "program": "our DFT code", "energy_above_hull_meV_per_atom": 95, "magnetic_order": "none"}, "notes_on_the_results": {"notes": ["The remaining notes are on the crystal's structure and ground state.", "Spin–orbit coupling takes the ground state's density of states at the Fermi level from 0.48 to 0.37 per eV per atom."]}, "run_times": {"this_property": ["Our DFT code, r²SCAN single point with Bader charges (5 atoms, 720 k-points): 9 s on 4 vCPUs (Intel Xeon)."]}}